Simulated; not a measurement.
{"material": "P6₃/mmc VP(10-10) on Pm-3m LaPd₃(110)", "family": "joints between two conductors", "design": {"substrate": "LaPd3", "film": "VP", "fit": 1}, "method": "One abrupt interface between two stoichiometric slabs in vacuum, at 0 K, with the film strained to the substrate. Indices are on the axes of each space group's standard setting. Each crystal was relaxed beforehand in r²SCAN+rVV10 in VASP. The learned potential PET-MAD ranked its faces and endings, and with D3 chose the arrangement, and but for magnetic metals and some other magnets set the film's thinning and inner displacements and each slab's far face, which DFT holds as they are. r²SCAN+rVV10 in our DFT code (PAW, 480 eV, dipole correction) relaxed up to 6 Å on each side of the interface, and the same atoms of each slab alone, for up to three pairs of endings. The values are those of the pair with the highest work of separation less the cost of its two cuts, which is the potential's less what the bare slabs gain in DFT.", "check_against_measurements": {"summary": "The works were compared with published values for 30 pairs. The 6 pairs of solid elements, whose values rest on estimated surface energies, were 0.27 J/m² off (root mean square), but the 24 of a metal on a carbide, nitride or boride, mostly measured as liquid drops and then raised by 28% (the median by which the solid metals' calculated surface energies exceed their liquids' measured surface tensions), were 1.3 J/m² too high on average, and their differences hardly beat predicting none (1.15 against 1.26 J/m²). The work functions of 41 faces, nearly all of elements, were 0.31 eV off, and 0.11 eV too low on average. Works between other compounds, and the distance, are unchecked. About a fifth of the library was added after this comparison: most of its magnets, ordered alloys and semimetals, every crystal of over 24 atoms, and those with Pr, Nd or a noble gas.", "properties": {"work of separation": {"bar": "missed, with an error in a change of 1.18 J/m², against a bar of 0.45 and 1.44 for predicting no change", "least_change_taken_as_resolved": "1.45 J/m²"}, "contact potential": {"bar": "missed, with an error in a change of 0.41 eV, against a bar of 0.30 and 0.82 for predicting no change", "least_change_taken_as_resolved": "0.45 eV"}}}, "warnings": ["Nothing tests how far the two crystals would react in time, or whether this interface could be grown. Other faces, endings or oxygen contents can give very different values."], "substrate": {"formula": "LaPd3", "space_group": "Pm-3m", "lattice_lengths_A": [4.184, 4.184, 4.184], "face": "(110)", "cells_in_the_ending": 1, "outer_planes_before_relaxing": "Pd₂, LaPd at 1.5 Å, Pd₂ at 3.0 Å", "on_the_relaxed_bare_face": "each element's outermost atom lies at a depth of 0.0 Å for Pd and 1.1 Å for La", "bare_work_function_eV": 4.19}, "film": {"formula": "VP", "space_group": "P6_3/mmc", "lattice_lengths_A": [3.137, 3.137, 6.195], "face": "(10-10)", "cells_in_the_ending": 1, "outer_planes_before_relaxing": "P, V₂ at 0.9 Å, P at 1.8 Å, P at 2.7 Å", "on_the_relaxed_bare_face": "each element's outermost atom lies at a depth of 0.0 Å for P and 1.1 Å for V", "note": "The lattice lengths are the unstrained crystal's, and the bare levels the strained film's.", "bare_work_function_eV": 4.96}, "fit": "4 cells of VP(10-10) on 3 of LaPd₃(110), with [0001] along [1-10], in 74.3 Å² and 128 atoms; the film is strained by +0.0% and −4.5% in the plane and +2.8% along its normal", "values": {"work_of_separation_J_per_m2": 2.82, "shortest_distance_across_A": 2.29, "contact_potential_eV": 0.76}, "standard_errors": {}, "definitions": {"work_of_separation_J_per_m2": "The energy to part the interface into two relaxed slabs, with the film still strained.", "shortest_distance_across_A": "The shortest distance between an atom of the substrate and one of the film.", "contact_potential_eV": "The film's work function less the substrate's, on the bare faces that join."}, "search": ["the learned potential PET-MAD, with D3's dispersion, relaxed 30 placings of 3 pairs of endings, and has a work of separation of 2.93 J/m² for this one", "LaPd₃ ends, before relaxing and in one cell of its face, in Pd₂, LaPd at 1.5 Å, Pd₂ at 3.0 Å", "VP ends, before relaxing and in one cell of its face, in P, V₂ at 0.9 Å, P at 1.8 Å, P at 2.7 Å"], "other_endings": ["in the same DFT with LaPd₃ ending in Pd, LaPd at 1.5 Å, Pd₂ at 3.0 Å (the cut goes through a plane of Pd₂, and leaves it partly filled, with Pd), which ranks 0.22 J/m² behind: contact potential +1.29 eV and work of separation 2.58 J/m², with a bare work function of 3.67 eV for LaPd₃ and P–Pd nearest across (its joined cell's furthest atom, of Pd, moved 1.93 Å; less sure, for a rearranged joined cell and a rearranged bare slab)", "in the same DFT with LaPd₃ ending in LaPd, Pd₂ at 1.5 Å, LaPd at 3.0 Å, which ranks 0.59 J/m² behind: contact potential +2.28 eV and work of separation 2.23 J/m², with a bare work function of 2.67 eV for LaPd₃ and P–Pd nearest across (its joined cell's furthest atom, of Pd, moved 2.03 Å; less sure, for a rearranged joined cell)"], "bonding": "shortest distance across 2.29 Å (P–Pd, the film's atom first); contacts within 1.17 times their covalent radii and 0.7 Å of both atoms' shortest: P–Pd 10.8 per nm² at 2.29–2.58 Å, V–Pd 8.1 per nm² at 2.64–2.78 Å, P–La 2.7 per nm² at 2.98 Å", "structure": {"cell_A": [[0.0, 5.917, 0.0], [-12.551, 0.0, 0.0], [0.0, 0.0, 38.4]], "symbols": "La Pd Pd Pd La Pd Pd Pd La Pd Pd Pd La Pd Pd Pd La Pd Pd Pd La Pd Pd Pd La Pd Pd Pd La Pd Pd Pd La Pd Pd Pd La Pd Pd Pd La Pd Pd Pd La Pd Pd Pd P V V P P V V P P V V P P V V P P V V P P V V P P V V P P V V P P V V P P V V P P V V P P V V P P V V P P V V P P V V P P V V P P V V P P V V P P V V P P V V P", "substrate_atoms": 48, "positions_from_the_learned_potential_A": [[-8.36, 0.01, 6.79], [-8.37, 2.96, 7.01], [-6.27, 1.43, 8.21], [-6.27, 4.49, 8.21], [-8.37, 2.96, 9.81], [-8.36, 0.0, 9.69], [-6.28, 4.45, 11.24], [-6.28, 1.47, 11.24], [-8.39, 5.91, 12.76], [-8.38, 2.96, 12.72], [-6.29, 1.47, 14.15], [-6.29, 4.42, 14.14], [-8.3, 2.95, 15.71], [-8.4, 5.92, 15.75], [-6.2, 4.63, 16.99], [-6.19, 1.27, 17.0], [-4.18, 0.01, 6.79], [-4.18, 2.96, 7.01], [-2.09, 1.43, 8.21], [-2.09, 4.49, 8.21], [-4.19, 2.96, 9.81], [-4.18, 0.0, 9.69], [-2.09, 4.45, 11.24], [-2.09, 1.47, 11.24], [-4.18, 5.91, 12.69], [-4.18, 2.96, 12.72], [-2.08, 1.47, 14.14], [-2.08, 4.43, 14.14], [-4.19, 2.95, 15.68], [-4.19, 5.91, 15.55], [-2.18, 4.64, 17.0], [-2.18, 1.28, 17.0], [-12.55, 0.01, 6.79], [-12.55, 2.96, 7.01], [-10.46, 1.43, 8.21], [-10.46, 4.49, 8.21], [-0.0, 2.96, 9.81], [-12.55, 0.0, 9.69], [-10.46, 4.45, 11.24], [-10.46, 1.47, 11.24], [-12.53, 5.91, 12.75], [-12.53, 2.96, 12.72], [-10.46, 1.49, 14.22], [-10.46, 4.42, 14.22], [-0.08, 2.95, 15.7], [-12.53, 5.92, 15.75], [-10.47, 4.54, 17.1], [-10.47, 1.36, 17.1], [-12.05, 5.92, 31.61], [-10.48, 4.51, 30.5], [-10.48, 1.4, 30.5], [-12.05, 2.96, 29.73], [-10.47, 5.92, 28.7], [-12.05, 4.42, 27.82], [-12.05, 1.49, 27.82], [-1.06, 2.96, 26.87], [-12.04, 0.0, 25.99], [-10.47, 4.44, 25.04], [-10.47, 1.48, 25.04], [-12.04, 2.96, 24.1], [-10.47, 0.0, 23.22], [-12.06, 4.45, 22.31], [-12.07, 1.46, 22.3], [-1.06, 2.96, 21.34], [-12.08, 5.92, 20.45], [-10.48, 4.42, 19.77], [-10.48, 1.5, 19.77], [-11.88, 2.96, 18.58], [-2.63, 5.92, 31.61], [-1.07, 4.51, 30.5], [-1.07, 1.4, 30.5], [-2.63, 2.96, 29.73], [-1.06, 5.92, 28.7], [-2.63, 4.42, 27.82], [-2.63, 1.49, 27.82], [-4.2, 2.96, 26.87], [-2.63, 0.0, 25.99], [-1.06, 4.44, 25.04], [-1.06, 1.48, 25.04], [-2.63, 2.96, 24.1], [-1.09, 0.0, 23.21], [-2.64, 4.44, 22.23], [-2.64, 1.47, 22.23], [-4.2, 2.96, 21.28], [-2.62, 5.92, 20.34], [-1.01, 4.39, 19.54], [-1.01, 1.52, 19.54], [-2.57, 2.96, 18.5], [-5.77, 5.92, 31.61], [-4.2, 4.51, 30.5], [-4.2, 1.4, 30.5], [-5.77, 2.96, 29.73], [-4.2, 5.92, 28.7], [-5.77, 4.42, 27.82], [-5.77, 1.49, 27.82], [-7.34, 2.96, 26.87], [-5.77, 0.0, 25.99], [-4.2, 4.44, 25.04], [-4.2, 1.48, 25.04], [-5.77, 2.96, 24.1], [-4.2, 0.0, 23.19], [-5.76, 4.44, 22.23], [-5.76, 1.47, 22.23], [-7.34, 2.96, 21.34], [-5.78, 5.92, 20.34], [-4.2, 4.4, 19.47], [-4.2, 1.51, 19.47], [-5.83, 2.96, 18.49], [-8.91, 5.92, 31.61], [-7.34, 4.51, 30.5], [-7.34, 1.4, 30.5], [-8.91, 2.96, 29.73], [-7.34, 5.92, 28.7], [-8.91, 4.42, 27.82], [-8.91, 1.49, 27.82], [-10.48, 2.96, 26.87], [-8.91, 0.0, 25.99], [-7.34, 4.44, 25.04], [-7.34, 1.48, 25.04], [-8.91, 2.96, 24.1], [-7.31, 0.0, 23.21], [-8.89, 4.45, 22.31], [-8.89, 1.47, 22.3], [-10.48, 2.96, 21.49], [-8.87, 5.92, 20.44], [-7.39, 4.39, 19.53], [-7.39, 1.52, 19.53], [-9.08, 2.96, 18.57]], "relaxed_positions_A": [[-8.36, 0.01, 6.79], [-8.37, 2.96, 7.01], [-6.27, 1.43, 8.21], [-6.27, 4.49, 8.21], [-8.37, 2.96, 9.81], [-8.36, 0.0, 9.69], [-6.28, 4.45, 11.24], [-6.28, 1.47, 11.24], [-8.39, 5.92, 12.76], [-8.38, 2.96, 12.73], [-6.28, 1.48, 14.17], [-6.28, 4.44, 14.17], [-8.3, 2.96, 15.69], [-8.4, 5.92, 15.75], [-6.21, 4.65, 17.03], [-6.21, 1.27, 17.03], [-4.18, 0.01, 6.79], [-4.18, 2.96, 7.01], [-2.09, 1.43, 8.21], [-2.09, 4.49, 8.21], [-4.19, 2.96, 9.81], [-4.18, 0.0, 9.69], [-2.09, 4.45, 11.24], [-2.09, 1.47, 11.24], [-4.19, 5.92, 12.69], [-4.19, 2.96, 12.73], [-2.09, 1.48, 14.17], [-2.09, 4.44, 14.17], [-4.19, 2.96, 15.7], [-4.19, 5.92, 15.56], [-2.17, 4.64, 17.03], [-2.17, 1.27, 17.03], [-12.55, 0.01, 6.79], [-12.55, 2.96, 7.01], [-10.46, 1.43, 8.21], [-10.46, 4.49, 8.21], [-0.0, 2.96, 9.81], [-12.55, 0.0, 9.69], [-10.46, 4.45, 11.24], [-10.46, 1.47, 11.24], [-12.53, 5.92, 12.76], [-12.54, 2.96, 12.73], [-10.46, 1.49, 14.23], [-10.46, 4.42, 14.23], [-0.08, 2.96, 15.69], [-12.53, 5.92, 15.75], [-10.46, 4.53, 17.11], [-10.46, 1.38, 17.11], [-12.05, 5.92, 31.67], [-10.48, 4.51, 30.55], [-10.48, 1.4, 30.55], [-12.05, 2.96, 29.78], [-10.47, 5.92, 28.75], [-12.04, 4.42, 27.88], [-12.04, 1.49, 27.88], [-1.06, 2.96, 26.93], [-12.04, -0.0, 26.04], [-10.47, 4.44, 25.1], [-10.47, 1.48, 25.1], [-12.04, 2.96, 24.15], [-10.47, -0.0, 23.26], [-12.07, 4.45, 22.33], [-12.07, 1.47, 22.33], [-1.06, 2.96, 21.36], [-12.07, 5.92, 20.48], [-10.47, 4.42, 19.75], [-10.47, 1.5, 19.75], [-11.89, 2.96, 18.58], [-2.63, 5.92, 31.67], [-1.07, 4.51, 30.55], [-1.06, 1.4, 30.55], [-2.63, 2.96, 29.78], [-1.06, 5.92, 28.75], [-2.63, 4.42, 27.88], [-2.63, 1.49, 27.88], [-4.2, 2.96, 26.93], [-2.63, -0.0, 26.04], [-1.06, 4.44, 25.1], [-1.06, 1.48, 25.1], [-2.63, 2.96, 24.15], [-1.09, -0.0, 23.25], [-2.64, 4.44, 22.26], [-2.64, 1.47, 22.26], [-4.2, 2.96, 21.28], [-2.61, 5.92, 20.38], [-1.01, 4.39, 19.54], [-1.01, 1.52, 19.54], [-2.57, 2.96, 18.52], [-5.77, 5.92, 31.67], [-4.2, 4.51, 30.55], [-4.2, 1.4, 30.55], [-5.77, 2.96, 29.78], [-4.2, 5.92, 28.75], [-5.77, 4.42, 27.88], [-5.77, 1.49, 27.88], [-7.34, 2.96, 26.93], [-5.77, -0.0, 26.04], [-4.2, 4.44, 25.1], [-4.2, 1.48, 25.1], [-5.77, 2.96, 24.15], [-4.2, -0.0, 23.23], [-5.75, 4.44, 22.26], [-5.75, 1.47, 22.26], [-7.33, 2.96, 21.36], [-5.78, 5.92, 20.38], [-4.2, 4.42, 19.46], [-4.2, 1.5, 19.46], [-5.82, 2.96, 18.52], [-8.91, 5.92, 31.67], [-7.34, 4.51, 30.55], [-7.34, 1.4, 30.55], [-8.91, 2.96, 29.78], [-7.34, 5.92, 28.75], [-8.91, 4.42, 27.88], [-8.91, 1.49, 27.88], [-10.47, 2.96, 26.93], [-8.9, -0.0, 26.04], [-7.34, 4.44, 25.1], [-7.34, 1.48, 25.1], [-8.9, 2.96, 24.15], [-7.3, -0.0, 23.25], [-8.88, 4.45, 22.33], [-8.88, 1.47, 22.33], [-10.47, 2.96, 21.5], [-8.87, 5.92, 20.48], [-7.39, 4.39, 19.54], [-7.39, 1.52, 19.54], [-9.05, 2.96, 18.58]], "largest_force_eV_per_A": 0.01}, "run_times": ["structure search with the learned potential PET-MAD and D3 (128 atoms): 259 s on 16 vCPUs (AMD EPYC).", "r²SCAN+rVV10 relaxation of a slab in our DFT code, 7 runs (48 to 128 atoms): 80 to 589 s each on 16 vCPUs (AMD EPYC).", "r²SCAN+rVV10 single point of a slab in our DFT code, 7 runs (48 to 128 atoms): 55 to 609 s each on 16 vCPUs (AMD EPYC)."]}